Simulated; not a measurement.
{"formula": "Ca3PtSn3Bi2", "space_group": "P-62m", "property": "optical response and colour of a metal", "method": {"name": "r²SCAN+rVV10", "program": "dft", "known_error": "In our tests on 21 metals, its reflectance near 633 nm missed the measured one by 4 percentage points in the median, but by 19 to 28 in copper, TiN and AuAl₂, and in an earlier test by 38 in VN."}, "notes": ["The spectrum is that of independent particles, without local fields or spin–orbit coupling. The free electrons' damping isn't calculated, but taken as 0.1 eV. The transitions between bands are smeared by 0.1 eV, and their lifetimes, which would smooth peaks and dips, are left out.", "A reflectance is a flat surface's at normal incidence, and the colour is that of its mirror reflection in daylight. They and ε are means over polarisations. The film is free-standing and has that mean ε, and the sunlight is AM1.5G. The sphere is far smaller than the wavelength, and a value for a range is a mean over photon energy. The dip is the lowest clear local minimum from 390 to 750 nm, and its place is only rough.", "The lowest plasmon is taken as the first energy at which ε₁ rises through zero with an ε₂ under 2, or under 5 if that zero is sharp. The strongest peak of energy loss can lie far higher. Over 8 eV ε₁ often grazes zero, so the plasmon can be many eV wide, and another zero could have counted. Its energy hasn't been tested against measurement."], "values": {"unscreened_plasma_energy_of_free_electrons_eV": 3.95, "least_unscreened_plasma_energy_over_polarisations_eV": 3.06, "polarisation_of_plasmon_and_onset": "across c", "lowest_plasmon_eV": 13.03, "interband_onset_eV": null, "reflectance_percent": {"450 nm": 55, "550 nm": 52, "633 nm": 47, "650 nm": 46}, "permittivity_at_633_nm": {"ε1": 3.7, "ε2": 17}, "dip_in_reflectance": {"wavelength_nm": 660, "reflectance_percent": 46}, "interband_ε2": {"0.5 eV": 54, "0.75 eV": 33, "1 eV": 26, "1.25 eV": 17, "1.5 eV": 13, "2 eV": 18, "3 eV": 11, "5 eV": 8.3}, "colour_CIELAB": {"L*": 77, "a*": -2, "b*": -3, "C*": 4}, "sunlight_absorbed_by_an_opaque_piece_percent": 44, "daylight_through_a_10_nm_film_percent": 25, "width_of_hyperbolic_range_eV": 0.0, "absorption_of_a_small_sphere_in_water_um2_per_um3": {"400 to 700 nm": 15, "700 to 1350 nm": 7.5}, "mean_interband_ε2_from_800_to_2500_nm": 27}, "structure": {"cell": {"a": 8.09, "c": 4.359}, "sites": [["Ca", "3f", 0.3825, 0, 0], ["Pt", "1a", 0, 0, 0], ["Sn", "3g", 0.7754, 0, 0.5], ["Bi", "2d", "1/3", "2/3", 0.5]], "relaxed_in": "r²SCAN+rVV10", "starting_structure": "a calculated one from the Alexandria database"}, "ground_state": {"method": "r²SCAN+rVV10", "program": "dft", "energy_above_hull_meV_per_atom": 71, "magnetic_order": "none"}, "notes_on_the_results": {"notes": ["The free electrons' plasma energy is 3.95 eV (4.3 across c and 3.1 along c). The plasmon is given for light polarised across c, where the crystal conducts best. That polarisation's ε₁ first rises through zero at 1.64 eV, but with an ε₂ of 17 that is too damped to count as a plasmon. The lowest zero that is sharp, or has little loss, is the plasmon at 13.03 eV.", "Up to 8 eV, the mean ε₂ of the transitions between bands has a local peak of 19 at 2.1 eV. For light polarised across c, the ε₂ of the transitions between bands is already over 1 at 0.3 eV, the lowest energy that is looked at, so no onset is given. A clear window, in which it stays under 1 just above the plasmon, is looked for only where the plasmon lies under 5 eV.", "At 633 nm, by axis, ε is 1.8 + 21i across c and 7.6 + 8.3i along c. Depending on the polarisation, it reflects 53% across c and 33% along c, a contrast of 20 points.", "The absorption of a small sphere of it in water has no strong, clear peak between 0.5 and 5 eV, but rises to 69 μm² per μm³ by 5 eV. The sphere's plasmon needs ε₁ near −3.5 and a small ε₂.", "From 2.05 eV to 4.50 eV, ε₁ is negative for one polarisation and positive for another, and that is the widest of several such stretches. But to count as hyperbolic it has to be larger in size than ε₂ in both, and no such range is 0.05 eV wide. Within that stretch it comes nearest at 2.64 eV, where ε is −7.1 + 16i across c and 6.5 + 15i along c."]}, "run_times": {"this_property": ["r²SCAN+rVV10 single point with independent-particle optics (9 atoms, 270 k-points, 150 bands, k·p interpolation between the k-points): 2.0 min on 4 vCPUs (AMD EPYC)."]}}